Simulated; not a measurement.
{"formula": "BaSr2In", "space_group": "Immm", "property": "relaxed structure and formation energy", "method": {"name": "r²SCAN", "program": "dft", "known_error": "On alloys and other crystals with few anions or none in our tests, it missed measured formation enthalpies by 0.05 eV per atom and volumes by 1.5% on average. Its competing phases and elements may have used any of our builds. Put on one zero, their energies agreed within 0.13 meV per atom in nine of ten, but about one magnetic run in fifty ended in another state."}, "notes": ["A learned potential took the relaxation's first steps, and DFT finished it. No distortion of lower symmetry was looked for, except any that an order of spins or orbitals brings, so the crystal may be unstable against one.", "The hull is built from a list of measured and predicted phases of these elements, in the same method. Most of those were relaxed by a learned potential and then loosely by DFT, which in a few left the potential's cell as it was.", "The states at the Fermi level are averaged over about 0.1 eV.", "The formation energy is relative to bcc Ba, fcc Sr (ferromagnetic in r²SCAN, unlike the real metal; the moments lower that metal by about 8 meV per Sr atom) and tetragonal In.", "Our list of phases has no other structure of this formula, so none was compared."], "caution": "Some of these results are doubtful; see the notes after them.", "values": {"formation_energy_eV_per_atom": -0.272, "energy_above_hull_meV_per_atom": 74, "cohesive_energy_eV_per_atom": 2.28, "band_gap_eV": 0.0, "states_at_fermi_level_per_eV_per_atom": 1.01, "unenhanced_sommerfeld_coefficient_mJ_per_K2_per_mol_of_atoms": 2.39, "density_g_per_cm3": 3.77, "volume_Å3_per_atom": 47.03, "magnetic_order": "ferromagnetic", "kind_of_order_is_decided_in_this_method": false, "net_moment_μB_per_formula_unit": 0.76, "dimensions_of_bonding": 3, "is_polar": false, "nearest_neighbours_Å": {"Sr–In": 3.42, "Ba–In": 3.86}, "neighbours": {"Ba": "4 In at 3.86 Å, 8 Sr (4 at 4.19 and 4 at 4.70 Å) and 2 Ba at 4.25 Å", "Sr": "2 In at 3.42 Å (77° apart), 6 Sr (4 at 4.14 and 2 at 4.25 Å) and 4 Ba (2 at 4.19 and 2 at 4.70 Å)", "In": "4 Sr at 3.42 Å and 4 Ba at 3.86 Å"}, "lowest_mixture_of_other_formulas": [{"formula": "Sr28In11", "space_group": "Imm2", "share_of_atoms": 0.547, "formation_energy_eV_per_atom": -0.388, "structure_is_from": "the Materials Project"}, {"formula": "Ba28In11", "space_group": "Imm2", "share_of_atoms": 0.339, "formation_energy_eV_per_atom": -0.395, "structure_is_by_analogy": true}, {"formula": "BaSr17", "space_group": "C2/m", "share_of_atoms": 0.114, "formation_energy_eV_per_atom": -0.006, "structure_is_by_analogy": true}], "energy_above_that_mixture_meV_per_atom": 74}, "structure": {"cell": {"a": 4.254, "b": 6.437, "c": 13.738}, "sites": [["Ba", "2a", 0, 0, 0], ["Sr", "4j", 0.5, 0, 0.305], ["In", "2c", 0.5, 0.5, 0]], "relaxed_in": "r²SCAN", "before_relaxation": {"source": "a calculated one from the Alexandria database", "space_group": "Immm", "cell": {"a": 4.262, "b": 6.445, "c": 13.476}, "sites": [["Ba", "2a", 0, 0, 0], ["Sr", "4j", 0.5, 0, 0.2999], ["In", "2c", 0.5, 0.5, 0]]}}, "notes_on_the_results": {"notes": ["The magnetic order is undecided, since no order with opposed spins was tried. DFT often gives a metal weak moments that the real one lacks, so this one's may not be real."]}, "run_times": {"relaxation_and_ground_state": ["The learned potential PET-MAD, first guess at the structure, which DFT may not use (4 atoms): 9 s on 4 vCPUs (AMD EPYC).", "r²SCAN single point, 4 runs (4 atoms): from 7 s (200 k-points, light settings) to 17 s (200 k-points, spin-polarised, light settings) on 4 vCPUs (Intel Xeon), summing to 54 s.", "r²SCAN relaxation, 3 runs (4 atoms): from 12 s (1,280 k-points, 5 steps) to 50 s (1,280 k-points, spin-polarised, 6 steps) on 16 vCPUs, summing to 77 s.", "r²SCAN single point with band energies (4 atoms, 1,280 k-points, bands at 193 k-points, spin-polarised): 83 s on 16 vCPUs (Intel Xeon).", "Together these used 47 vCPU-minutes."]}}